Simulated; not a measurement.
{"formula": "Mn2O3F", "space_group": "Cmcm", "property": "band gap", "method": {"name": "HSE06, without phonons or spin–orbit coupling", "program": "dft", "known_error": "In our tests on 44 magnetic insulators of 3d metals, HSE06 missed the measured gap, mostly an edge of absorption, by 0.7 eV on average, and was usually too wide."}, "notes": ["The least direct gap is taken within one spin.", "HSE06's band edges were sought on its k-mesh, at points where the ground state's bands lie at or near their edges, and where its own levels pointed to a narrower gap. So a place that symmetry doesn't fix is usually taken from those bands, and is only rough.", "HSE06 can hold up moments and open a false gap in a compound that is really a metal, as many with one d electron or a mixed valence are.", "Coordinates of k are in the reciprocal axes of the conventional cell.", "The remaining notes are on the crystal's structure and ground state.", "r²SCAN+U can choose the wrong magnetic order, or give one to a crystal that really has none."], "caution": "The crystal's structure or ground state is in some doubt; see the notes after the results.", "structure": {"cell": {"a": 6.249, "b": 6.478, "c": 5.918}, "sites": [["Mn", "4a", 0, 0, 0], ["Mn", "4c", 0, 0.4762, 0.25], ["O", "4c", 0, 0.1882, 0.25], ["O", "8e", 0.3081, 0, 0], ["F", "4c", 0, 0.7751, 0.25]], "relaxed_in": "r²SCAN+U (U = 1.7 eV on Mn)", "starting_structure": "a calculated one from the Materials Project"}, "values": {"band_gap_eV": 1.52, "gap_type": "indirect", "valence_top_at": "near k = (0.5, 0, 0.5)", "conduction_bottom_at": "near k = (0, 0.11, 0)", "least_direct_gap_eV": 1.63, "least_direct_gap_at": "near k = (0, 0.11, 0)", "sizes_of_the_largest_moments_within_atomic_spheres_μB": {"Mn": 3.35}}, "ground_state": {"method": "r²SCAN+U", "program": "dft", "energy_above_hull_meV_per_atom": 41, "band_gap_eV": 0.24, "magnetic_order": "ferromagnetic"}, "notes_on_the_results": {"notes": ["Both edges belong to the majority spin.", "The remaining notes are on the crystal's structure and ground state.", "Another structure of this formula, one from the Materials Project in space group Amm2, lies 8 meV per atom below the crystal.", "The gap depends on the magnetic order: on the k-points of the final runs in r²SCAN+U, an order with opposed spins at +12.4 meV per Mn has a gap about 0.4 eV wider than the given order's."]}, "run_times": {"this_property": ["HSE06 single point with band energies, 4 runs (12 atoms, 64 k-points, spin-polarised): from 22 s (bands at 4 k-points) to 36 s (bands at 11 k-points) on 16 vCPUs (AMD EPYC), summing to 1.8 min."]}}